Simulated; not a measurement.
{"material": "amorphous Sc₀.₆Sn₀.₄O₁.₇ on GaN", "family": "amorphous insulators on GaN and silicon carbide", "design": {"channel": "GaN", "host": "Sc", "guest": "Sn", "share": 0.4, "nitrogen": 0}, "what": "one periodic stack of amorphous Sc₀.₆Sn₀.₄O₁.₇ and GaN(0001), with two interfaces", "formula": "Ga120Sc24Sn16H18N120O77", "method": "Quenched from the melt with the learned potential PET-MAD, and partly relaxed in r²SCAN with the channel's inner planes held. The barriers use this stack's line-up, HSE06 edges for the channel, and dielectric-dependent PBE0 edges for the vibrating glass. The channel is two mirrored halves, whose backs are capped with hydrogen and face each other across a gap.", "check_against_measurements": {"summary": "Barriers for holes were compared with 18 photoemission values from three groups, mostly of simple oxides on GaN. A change of insulator within one group's values was 0.63 eV off, against 1.03 eV for predicting no change, but among the metal oxides alone it was hardly better than predicting no change. Barriers for electrons failed the same check (1.6 eV off, no better than no change), and oxynitrides, the interface's own dipole and the other properties are unchecked.", "properties": {"barrier for holes": {"bar": "missed, with an error in a change of 0.63 eV, where 0.5 was allowed and predicting no change gives 1.03", "least_change_taken_as_resolved": "0.65 eV"}}, "failed": {"barrier for electrons": "an error in a change of 1.63 eV, against a bar of 0.50 and 1.60 for predicting no change"}}, "known_limit": "Against 12 measured cases on GaN and SiC, ten of this method's conduction edges were within about 0.8 eV, as often high as low. MgO's was about 3 eV too low, and that of an oxide of Al and Ti 1.5 eV too high. So a change in the barrier for electrons between insulators was no better than predicting none.", "caveats": ["By our own rule, a cell is partly crystallised if its cations' strongest Bragg peak is over half a perfect crystal's. Glassy ones have 0.15 to 0.4 of it, and some lie between.", "The hybrid's gaps of these glasses can miss those of real films by about 2 eV either way. Silica's is 9.9 eV against a measured 8.9 (Afanas'ev and Stesmans, 2000), and MgO's barriers on GaN are 2.3 eV for holes and 0.1 for electrons, against a measured 1.2 and 2.8 (Supardan and colleagues, 2019)."], "quench_ps": 13.8, "partly_crystallised": false, "strongest_bragg_peak_of_the_cations": 0.35, "barriers_ev": {"electrons": -0.064, "holes": 1.555}, "r2scan_gap_at_one_k_point_ev": 2.307, "largest_force_left_ev_angstrom": 0.071, "structure_from_learned_potential": {"lattice_angstrom": [[9.567, 5.524, 0.0], [-9.567, 5.524, 0.0], [0.0, 0.0, 44.514]], "sites_fractional": [["Ga", 0.0051, 0.5006, 0.6304], ["Ga", 0.1685, 0.8347, 0.6291], ["Ga", 0.0041, 1.0, 0.6307], ["Ga", 0.1711, 0.335, 0.6303], ["Ga", 0.3424, 0.6679, 0.63], ["Ga", 0.339, 0.165, 0.6312], ["Ga", 0.5036, 0.4998, 0.6313], ["Ga", 0.6742, 0.8361, 0.6333], ["Ga", 0.5036, 0.998, 0.6295], ["Ga", 0.6703, 0.3286, 0.6298], ["Ga", 0.832, 0.6607, 0.6293], ["Ga", 0.8403, 0.1687, 0.6312], ["N", 0.173, 0.668, 0.616], ["N", 0.3363, 0.9995, 0.6155], ["N", 0.1719, 0.1673, 0.6166], ["N", 0.3385, 0.4992, 0.616], ["N", 0.5077, 0.833, 0.6161], ["N", 0.5046, 0.3336, 0.6165], ["N", 0.6677, 0.6668, 0.6165], ["N", 0.8392, 0.0019, 0.6163], ["N", 0.6723, 0.1652, 0.6158], ["N", 0.8363, 0.496, 0.6158], ["N", 0.9985, 0.8309, 0.6157], ["N", 0.0053, 0.3349, 0.6157], ["Ga", 0.1676, 0.6666, 0.5722], ["Ga", 0.3338, 0.0002, 0.5719], ["Ga", 0.1674, 0.1666, 0.5725], ["Ga", 0.334, 0.4998, 0.5722], ["Ga", 0.5016, 0.8332, 0.5724], ["Ga", 0.5004, 0.3336, 0.5725], ["Ga", 0.6663, 0.6673, 0.5726], ["Ga", 0.8338, 0.0, 0.5727], ["Ga", 0.6678, 0.1665, 0.5721], ["Ga", 0.8339, 0.4993, 0.572], ["Ga", 0.9996, 0.8333, 0.572], ["Ga", 0.0004, 0.3331, 0.5721], ["N", 0.0, 0.5, 0.5576], ["N", 0.1667, 0.8333, 0.5576], ["N", 0.0, 0.0, 0.5576], ["N", 0.1667, 0.3333, 0.5576], ["N", 0.3333, 0.6667, 0.5576], ["N", 0.3333, 0.1667, 0.5576], ["N", 0.5, 0.5, 0.5576], ["N", 0.6667, 0.8333, 0.5576], ["N", 0.5, 0.0, 0.5576], ["N", 0.6667, 0.3333, 0.5576], ["N", 0.8333, 0.6667, 0.5576], ["N", 0.8333, 0.1667, 0.5576], ["Ga", 0.0, 0.5, 0.5136], ["Ga", 0.1667, 0.8333, 0.5136], ["Ga", 0.0, 0.0, 0.5136], ["Ga", 0.1667, 0.3333, 0.5136], ["Ga", 0.3333, 0.6667, 0.5136], ["Ga", 0.3333, 0.1667, 0.5136], ["Ga", 0.5, 0.5, 0.5136], ["Ga", 0.6667, 0.8333, 0.5136], ["Ga", 0.5, 0.0, 0.5136], ["Ga", 0.6667, 0.3333, 0.5136], ["Ga", 0.8333, 0.6667, 0.5136], ["Ga", 0.8333, 0.1667, 0.5136], ["N", 0.1667, 0.6667, 0.4992], ["N", 0.3333, 1.0, 0.4992], ["N", 0.1667, 0.1667, 0.4992], ["N", 0.3333, 0.5, 0.4992], ["N", 0.5, 0.8333, 0.4992], ["N", 0.5, 0.3333, 0.4992], ["N", 0.6667, 0.6667, 0.4992], ["N", 0.8333, 1.0, 0.4992], ["N", 0.6667, 0.1667, 0.4992], ["N", 0.8333, 0.5, 0.4992], ["N", 0.0, 0.8333, 0.4992], ["N", 1.0, 0.3333, 0.4992], ["Ga", 0.1667, 0.6667, 0.4553], ["Ga", 0.3333, 1.0, 0.4553], ["Ga", 0.1667, 0.1667, 0.4553], ["Ga", 0.3333, 0.5, 0.4553], ["Ga", 0.5, 0.8333, 0.4553], ["Ga", 0.5, 0.3333, 0.4553], ["Ga", 0.6667, 0.6667, 0.4553], ["Ga", 0.8333, 1.0, 0.4553], ["Ga", 0.6667, 0.1667, 0.4553], ["Ga", 0.8333, 0.5, 0.4553], ["Ga", 0.0, 0.8333, 0.4553], ["Ga", 1.0, 0.3333, 0.4553], ["N", 0.0, 0.5, 0.4409], ["N", 0.1667, 0.8333, 0.4409], ["N", 0.0, 0.0, 0.4409], ["N", 0.1667, 0.3333, 0.4409], ["N", 0.3333, 0.6667, 0.4409], ["N", 0.3333, 0.1667, 0.4409], ["N", 0.5, 0.5, 0.4409], ["N", 0.6667, 0.8333, 0.4409], ["N", 0.5, 0.0, 0.4409], ["N", 0.6667, 0.3333, 0.4409], ["N", 0.8333, 0.6667, 0.4409], ["N", 0.8333, 0.1667, 0.4409], ["Ga", 0.0, 0.5, 0.3969], ["Ga", 0.1667, 0.8333, 0.3969], ["Ga", 0.0, 0.0, 0.3969], ["Ga", 0.1667, 0.3333, 0.3969], ["Ga", 0.3333, 0.6667, 0.3969], ["Ga", 0.3333, 0.1667, 0.3969], ["Ga", 0.5, 0.5, 0.3969], ["Ga", 0.6667, 0.8333, 0.3969], ["Ga", 0.5, 0.0, 0.3969], ["Ga", 0.6667, 0.3333, 0.3969], ["Ga", 0.8333, 0.6667, 0.3969], ["Ga", 0.8333, 0.1667, 0.3969], ["N", 0.1667, 0.6667, 0.3825], ["N", 0.3333, 1.0, 0.3825], ["N", 0.1667, 0.1667, 0.3825], ["N", 0.3333, 0.5, 0.3825], ["N", 0.5, 0.8333, 0.3825], ["N", 0.5, 0.3333, 0.3825], ["N", 0.6667, 0.6667, 0.3825], ["N", 0.8333, 1.0, 0.3825], ["N", 0.6667, 0.1667, 0.3825], ["N", 0.8333, 0.5, 0.3825], ["N", 0.0, 0.8333, 0.3825], ["N", 1.0, 0.3333, 0.3825], ["H", 0.3333, 1.0, 0.3596], ["H", 0.1667, 0.1667, 0.3596], ["H", 0.3333, 0.5, 0.3596], ["H", 0.5, 0.8333, 0.3596], ["H", 0.6667, 0.6667, 0.3596], ["H", 0.6667, 0.1667, 0.3596], ["H", 0.8333, 0.5, 0.3596], ["H", 0.0, 0.8333, 0.3596], ["H", 1.0, 0.3333, 0.3596], ["Ga", 0.0032, 0.504, 0.9978], ["Ga", 0.1671, 0.8348, 0.0016], ["Ga", 0.9998, 0.004, 0.0007], ["Ga", 0.1694, 0.3376, 0.9997], ["Ga", 0.3354, 0.6717, 0.9999], ["Ga", 0.3308, 0.1657, 0.9993], ["Ga", 0.5026, 0.5023, 0.9974], ["Ga", 0.663, 0.8348, 0.9997], ["Ga", 0.5, 0.0025, 0.001], ["Ga", 0.668, 0.337, 0.9999], ["Ga", 0.8342, 0.6706, 0.9996], ["Ga", 0.8335, 0.1676, 0.9991], ["N", 0.1677, 0.6673, 0.0148], ["N", 0.3332, 0.0026, 0.0151], ["N", 0.168, 0.1712, 0.0145], ["N", 0.3369, 0.5038, 0.0133], ["N", 0.4991, 0.8359, 0.015], ["N", 0.4985, 0.3336, 0.0133], ["N", 0.6667, 0.6692, 0.0137], ["N", 0.8307, 0.0004, 0.0146], ["N", 0.6681, 0.1705, 0.0143], ["N", 0.8364, 0.5032, 0.0137], ["N", 0.9995, 0.8366, 0.0145], ["N", 0.001, 0.3359, 0.013], ["Ga", 0.1667, 0.6662, 0.0582], ["Ga", 0.3335, 0.0007, 0.0585], ["Ga", 0.1672, 0.1675, 0.0582], ["Ga", 0.3344, 0.5006, 0.0576], ["Ga", 0.4999, 0.8334, 0.0584], ["Ga", 0.4997, 0.3335, 0.0575], ["Ga", 0.6666, 0.6669, 0.0576], ["Ga", 0.8327, 1.0, 0.0581], ["Ga", 0.6673, 0.1674, 0.058], ["Ga", 0.8343, 0.5005, 0.0577], ["Ga", 0.9996, 0.8336, 0.0583], ["Ga", 0.0001, 0.3338, 0.0575], ["N", 0.0, 0.5, 0.0727], ["N", 0.1667, 0.8333, 0.0727], ["N", 0.0, 0.0, 0.0727], ["N", 0.1667, 0.3333, 0.0727], ["N", 0.3333, 0.6667, 0.0727], ["N", 0.3333, 0.1667, 0.0727], ["N", 0.5, 0.5, 0.0727], ["N", 0.6667, 0.8333, 0.0727], ["N", 0.5, 0.0, 0.0727], ["N", 0.6667, 0.3333, 0.0727], ["N", 0.8333, 0.6667, 0.0727], ["N", 0.8333, 0.1667, 0.0727], ["Ga", 0.0, 0.5, 0.1167], ["Ga", 0.1667, 0.8333, 0.1167], ["Ga", 0.0, 0.0, 0.1167], ["Ga", 0.1667, 0.3333, 0.1167], ["Ga", 0.3333, 0.6667, 0.1167], ["Ga", 0.3333, 0.1667, 0.1167], ["Ga", 0.5, 0.5, 0.1167], ["Ga", 0.6667, 0.8333, 0.1167], ["Ga", 0.5, 0.0, 0.1167], ["Ga", 0.6667, 0.3333, 0.1167], ["Ga", 0.8333, 0.6667, 0.1167], ["Ga", 0.8333, 0.1667, 0.1167], ["N", 0.1667, 0.6667, 0.1311], ["N", 0.3333, 1.0, 0.1311], ["N", 0.1667, 0.1667, 0.1311], ["N", 0.3333, 0.5, 0.1311], ["N", 0.5, 0.8333, 0.1311], ["N", 0.5, 0.3333, 0.1311], ["N", 0.6667, 0.6667, 0.1311], ["N", 0.8333, 1.0, 0.1311], ["N", 0.6667, 0.1667, 0.1311], ["N", 0.8333, 0.5, 0.1311], ["N", 0.0, 0.8333, 0.1311], ["N", 1.0, 0.3333, 0.1311], ["Ga", 0.1667, 0.6667, 0.175], ["Ga", 0.3333, 1.0, 0.175], ["Ga", 0.1667, 0.1667, 0.175], ["Ga", 0.3333, 0.5, 0.175], ["Ga", 0.5, 0.8333, 0.175], ["Ga", 0.5, 0.3333, 0.175], ["Ga", 0.6667, 0.6667, 0.175], ["Ga", 0.8333, 1.0, 0.175], ["Ga", 0.6667, 0.1667, 0.175], ["Ga", 0.8333, 0.5, 0.175], ["Ga", 0.0, 0.8333, 0.175], ["Ga", 1.0, 0.3333, 0.175], ["N", 0.0, 0.5, 0.1894], ["N", 0.1667, 0.8333, 0.1894], ["N", 0.0, 0.0, 0.1894], ["N", 0.1667, 0.3333, 0.1894], ["N", 0.3333, 0.6667, 0.1894], ["N", 0.3333, 0.1667, 0.1894], ["N", 0.5, 0.5, 0.1894], ["N", 0.6667, 0.8333, 0.1894], ["N", 0.5, 0.0, 0.1894], ["N", 0.6667, 0.3333, 0.1894], ["N", 0.8333, 0.6667, 0.1894], ["N", 0.8333, 0.1667, 0.1894], ["Ga", 0.0, 0.5, 0.2334], ["Ga", 0.1667, 0.8333, 0.2334], ["Ga", 0.0, 0.0, 0.2334], ["Ga", 0.1667, 0.3333, 0.2334], ["Ga", 0.3333, 0.6667, 0.2334], ["Ga", 0.3333, 0.1667, 0.2334], ["Ga", 0.5, 0.5, 0.2334], ["Ga", 0.6667, 0.8333, 0.2334], ["Ga", 0.5, 0.0, 0.2334], ["Ga", 0.6667, 0.3333, 0.2334], ["Ga", 0.8333, 0.6667, 0.2334], ["Ga", 0.8333, 0.1667, 0.2334], ["N", 0.1667, 0.6667, 0.2478], ["N", 0.3333, 1.0, 0.2478], ["N", 0.1667, 0.1667, 0.2478], ["N", 0.3333, 0.5, 0.2478], ["N", 0.5, 0.8333, 0.2478], ["N", 0.5, 0.3333, 0.2478], ["N", 0.6667, 0.6667, 0.2478], ["N", 0.8333, 1.0, 0.2478], ["N", 0.6667, 0.1667, 0.2478], ["N", 0.8333, 0.5, 0.2478], ["N", 0.0, 0.8333, 0.2478], ["N", 1.0, 0.3333, 0.2478], ["H", 0.3333, 1.0, 0.2707], ["H", 0.1667, 0.1667, 0.2707], ["H", 0.3333, 0.5, 0.2707], ["H", 0.5, 0.8333, 0.2707], ["H", 0.6667, 0.6667, 0.2707], ["H", 0.6667, 0.1667, 0.2707], ["H", 0.8333, 0.5, 0.2707], ["H", 0.0, 0.8333, 0.2707], ["H", 1.0, 0.3333, 0.2707], ["O", 0.505, 0.9898, 0.67], ["Sn", 0.524, 0.123, 0.7001], ["O", 0.0098, 0.0804, 0.9051], ["O", 0.2858, 0.2597, 0.8958], ["O", 0.5463, 0.6247, 0.8472], ["O", 0.0868, 0.8607, 0.839], ["O", 0.1997, 0.1963, 0.7822], ["O", 0.0268, 0.504, 0.6717], ["O", 0.0821, 0.7287, 0.7251], ["O", 0.8678, 0.1857, 0.6723], ["O", 0.7037, 0.5003, 0.823], ["O", 0.5677, 0.4356, 0.8911], ["O", 0.4775, 0.1427, 0.9115], ["Sc", 0.0171, 0.7016, 0.9329], ["O", 0.2089, 0.3933, 0.8492], ["Sn", 0.5737, 0.3027, 0.8082], ["O", 0.9647, 0.6123, 0.7867], ["O", 0.6783, 0.1022, 0.7225], ["Sc", 0.5268, 0.8758, 0.7531], ["O", 0.5054, 0.7566, 0.7918], ["O", 0.186, 0.3497, 0.9569], ["Sn", 0.6698, 0.4995, 0.9348], ["O", 0.3172, 0.3451, 0.7223], ["O", 0.1031, 0.1128, 0.8419], ["Sc", 0.3721, 0.5389, 0.7036], ["Sn", 0.781, 0.1833, 0.7626], ["Sc", 0.8087, 0.0166, 0.6995], ["O", 0.2146, 0.0698, 0.732], ["O", 0.819, 0.6331, 0.6706], ["O", 0.4922, 0.0085, 0.9598], ["O", 0.5977, 0.1887, 0.8426], ["Sc", 0.6577, 0.1699, 0.935], ["Sc", 0.383, 0.4627, 0.8738], ["O", 0.5817, 0.9333, 0.8496], ["Sc", 0.7255, 0.1289, 0.8678], ["O", 0.8158, 0.1562, 0.9579], ["O", 0.522, 0.409, 0.7781], ["Sn", 0.2171, 0.8956, 0.7505], ["O", 0.7499, 0.3142, 0.7896], ["Sc", 0.0143, 0.3463, 0.699], ["O", 0.919, 0.3062, 0.8503], ["Sn", 0.1678, 0.1777, 0.935], ["O", 0.2697, 0.7538, 0.7682], ["Sc", 0.1459, 0.3187, 0.8061], ["O", 0.0534, 0.3593, 0.9049], ["O", 0.5327, 0.2809, 0.7244], ["Sn", 0.3716, 0.2537, 0.7543], ["Sc", 0.3269, 0.974, 0.9347], ["O", 0.1656, 0.8323, 0.9606], ["Sn", 0.1878, 0.1751, 0.6939], ["O", 0.1191, 0.8806, 0.902], ["Sc", 0.5516, 0.5867, 0.8019], ["O", 0.5072, 0.4997, 0.6741], ["O", 0.6519, 0.8493, 0.9583], ["Sc", 0.0118, 0.9414, 0.8704], ["O", 0.1116, 0.6236, 0.9016], ["O", 0.3998, 0.1216, 0.7881], ["O", 0.6686, 0.0188, 0.9095], ["O", 0.0194, 0.1645, 0.719], ["Sc", 0.9124, 0.4506, 0.8154], ["O", 0.0257, 0.9988, 0.6728], ["O", 0.3433, 0.6758, 0.9578], ["O", 0.3437, 0.1608, 0.673], ["Sn", 0.6792, 0.8295, 0.86], ["Sc", 0.7427, 0.569, 0.8646], ["O", 0.3972, 0.9526, 0.7286], ["Sc", 0.014, 0.0592, 0.757], ["O", 0.0907, 0.9156, 0.7815], ["O", 0.9961, 0.033, 0.9602], ["O", 0.1428, 0.8159, 0.67], ["O", 0.3453, 0.6596, 0.6716], ["Sc", 0.2187, 0.814, 0.871], ["O", 0.1803, 0.3371, 0.6724], ["Sn", 0.4986, 0.7902, 0.9246], ["O", 0.4191, 0.2985, 0.8375], ["Sc", 0.0551, 0.5551, 0.7532], ["O", 0.8299, 0.7749, 0.8529], ["O", 0.8385, 0.6625, 0.9581], ["O", 0.0328, 0.5292, 0.9564], ["O", 0.9181, 0.3615, 0.7379], ["Sn", 0.1881, 0.5183, 0.9321], ["Sc", 0.8189, 0.0006, 0.9341], ["Sn", 0.7236, 0.7464, 0.7426], ["O", 0.7397, 0.9388, 0.7453], ["O", 0.3016, 0.7709, 0.8335], ["Sc", 0.9738, 0.7948, 0.6936], ["O", 0.5186, 0.5061, 0.9563], ["Sc", 0.219, 0.0576, 0.8179], ["O", 0.338, 0.0227, 0.8524], ["Sn", 0.6491, 0.465, 0.6946], ["O", 0.0954, 0.4779, 0.7952], ["O", 0.8452, 0.0294, 0.8623], ["Sn", 0.4426, 0.2148, 0.8753], ["Sn", 0.9412, 0.4459, 0.8865], ["O", 0.929, 0.5623, 0.8525], ["O", 0.6582, 0.3128, 0.6723], ["O", 0.9442, 0.173, 0.7814], ["Sc", 0.4759, 0.978, 0.8219], ["O", 0.5209, 0.6802, 0.7316], ["O", 0.5992, 0.032, 0.7836], ["Sn", 0.2995, 0.6455, 0.8018], ["O", 0.7478, 0.5896, 0.7279], ["O", 0.1859, 0.5344, 0.7205], ["Sc", 0.9317, 0.7467, 0.8075], ["O", 0.3626, 0.5835, 0.9052], ["O", 0.6596, 0.7786, 0.9033], ["Sc", 0.1884, 0.6776, 0.6894], ["O", 0.298, 0.1353, 0.9577], ["O", 0.8368, 0.5666, 0.9059], ["O", 0.3356, 0.4867, 0.7955], ["O", 0.7536, 0.7314, 0.7865], ["O", 0.675, 0.3444, 0.9578], ["O", 0.3656, 0.8483, 0.9062], ["Sc", 0.0465, 0.2275, 0.8701], ["O", 0.712, 0.8597, 0.6733], ["O", 0.7575, 0.2876, 0.8977], ["O", 0.9214, 0.8804, 0.7277]]}, "structure_after_r2scan": {"lattice_angstrom": [[9.567, 5.524, 0.0], [-9.567, 5.524, 0.0], [0.0, 0.0, 44.514]], "sites_fractional": [["Ga", 0.0017, 0.499, 0.6301], ["Ga", 0.1648, 0.8332, 0.6292], ["Ga", 0.0016, 0.999, 0.6304], ["Ga", 0.1678, 0.3341, 0.6303], ["Ga", 0.3384, 0.6672, 0.6303], ["Ga", 0.3358, 0.1641, 0.6315], ["Ga", 0.4995, 0.4994, 0.6313], ["Ga", 0.6714, 0.8354, 0.6331], ["Ga", 0.5006, 0.9972, 0.6298], ["Ga", 0.6666, 0.3277, 0.6302], ["Ga", 0.8281, 0.6591, 0.6295], ["Ga", 0.8367, 0.1681, 0.6307], ["N", 0.1696, 0.6669, 0.616], ["N", 0.3333, 0.9989, 0.6158], ["N", 0.1698, 0.1668, 0.6168], ["N", 0.3349, 0.4988, 0.6162], ["N", 0.5045, 0.8324, 0.6163], ["N", 0.5011, 0.3328, 0.6168], ["N", 0.6646, 0.6658, 0.6166], ["N", 0.8368, 0.0014, 0.6164], ["N", 0.6686, 0.1648, 0.6159], ["N", 0.8328, 0.4949, 0.616], ["N", 0.9949, 0.8292, 0.6158], ["N", 0.0027, 0.3338, 0.6156], ["Ga", 0.1673, 0.6666, 0.5722], ["Ga", 0.3335, 0.0002, 0.5721], ["Ga", 0.1672, 0.1667, 0.5725], ["Ga", 0.3337, 0.4999, 0.5722], ["Ga", 0.5012, 0.8332, 0.5725], ["Ga", 0.5, 0.3334, 0.5725], ["Ga", 0.666, 0.6672, 0.5726], ["Ga", 0.8334, 1.0, 0.5726], ["Ga", 0.6672, 0.1665, 0.5721], ["Ga", 0.8333, 0.4992, 0.572], ["Ga", 0.999, 0.8329, 0.572], ["Ga", 0.0003, 0.3332, 0.572], ["N", 0.0, 0.5, 0.5576], ["N", 0.1667, 0.8333, 0.5576], ["N", 0.0, 0.0, 0.5576], ["N", 0.1667, 0.3333, 0.5576], ["N", 0.3333, 0.6667, 0.5576], ["N", 0.3333, 0.1667, 0.5576], ["N", 0.5, 0.5, 0.5576], ["N", 0.6667, 0.8333, 0.5576], ["N", 0.5, 0.0, 0.5576], ["N", 0.6667, 0.3333, 0.5576], ["N", 0.8333, 0.6667, 0.5576], ["N", 0.8333, 0.1667, 0.5576], ["Ga", 0.0, 0.5, 0.5136], ["Ga", 0.1667, 0.8333, 0.5136], ["Ga", 0.0, 0.0, 0.5136], ["Ga", 0.1667, 0.3333, 0.5136], ["Ga", 0.3333, 0.6667, 0.5136], ["Ga", 0.3333, 0.1667, 0.5136], ["Ga", 0.5, 0.5, 0.5136], ["Ga", 0.6667, 0.8333, 0.5136], ["Ga", 0.5, 0.0, 0.5136], ["Ga", 0.6667, 0.3333, 0.5136], ["Ga", 0.8333, 0.6667, 0.5136], ["Ga", 0.8333, 0.1667, 0.5136], ["N", 0.1667, 0.6667, 0.4992], ["N", 0.3333, 1.0, 0.4992], ["N", 0.1667, 0.1667, 0.4992], ["N", 0.3333, 0.5, 0.4992], ["N", 0.5, 0.8333, 0.4992], ["N", 0.5, 0.3333, 0.4992], ["N", 0.6667, 0.6667, 0.4992], ["N", 0.8333, 1.0, 0.4992], ["N", 0.6667, 0.1667, 0.4992], ["N", 0.8333, 0.5, 0.4992], ["N", 0.0, 0.8333, 0.4992], ["N", 1.0, 0.3333, 0.4992], ["Ga", 0.1667, 0.6667, 0.4553], ["Ga", 0.3333, 1.0, 0.4553], ["Ga", 0.1667, 0.1667, 0.4553], ["Ga", 0.3333, 0.5, 0.4553], ["Ga", 0.5, 0.8333, 0.4553], ["Ga", 0.5, 0.3333, 0.4553], ["Ga", 0.6667, 0.6667, 0.4553], ["Ga", 0.8333, 1.0, 0.4553], ["Ga", 0.6667, 0.1667, 0.4553], ["Ga", 0.8333, 0.5, 0.4553], ["Ga", 0.0, 0.8333, 0.4553], ["Ga", 1.0, 0.3333, 0.4553], ["N", 0.0, 0.5, 0.4409], ["N", 0.1667, 0.8333, 0.4409], ["N", 0.0, 0.0, 0.4409], ["N", 0.1667, 0.3333, 0.4409], ["N", 0.3333, 0.6667, 0.4409], ["N", 0.3333, 0.1667, 0.4409], ["N", 0.5, 0.5, 0.4409], ["N", 0.6667, 0.8333, 0.4409], ["N", 0.5, 0.0, 0.4409], ["N", 0.6667, 0.3333, 0.4409], ["N", 0.8333, 0.6667, 0.4409], ["N", 0.8333, 0.1667, 0.4409], ["Ga", 0.0, 0.5, 0.3969], ["Ga", 0.1667, 0.8333, 0.3969], ["Ga", 0.0, 0.0, 0.3969], ["Ga", 0.1667, 0.3333, 0.3969], ["Ga", 0.3333, 0.6667, 0.3969], ["Ga", 0.3333, 0.1667, 0.3969], ["Ga", 0.5, 0.5, 0.3969], ["Ga", 0.6667, 0.8333, 0.3969], ["Ga", 0.5, 0.0, 0.3969], ["Ga", 0.6667, 0.3333, 0.3969], ["Ga", 0.8333, 0.6667, 0.3969], ["Ga", 0.8333, 0.1667, 0.3969], ["N", 0.1667, 0.6667, 0.3825], ["N", 0.3333, 1.0, 0.3825], ["N", 0.1667, 0.1667, 0.3825], ["N", 0.3333, 0.5, 0.3825], ["N", 0.5, 0.8333, 0.3825], ["N", 0.5, 0.3333, 0.3825], ["N", 0.6667, 0.6667, 0.3825], ["N", 0.8333, 1.0, 0.3825], ["N", 0.6667, 0.1667, 0.3825], ["N", 0.8333, 0.5, 0.3825], ["N", 0.0, 0.8333, 0.3825], ["N", 1.0, 0.3333, 0.3825], ["H", 0.3333, 1.0, 0.3596], ["H", 0.1667, 0.1667, 0.3596], ["H", 0.3333, 0.5, 0.3596], ["H", 0.5, 0.8333, 0.3596], ["H", 0.6667, 0.6667, 0.3596], ["H", 0.6667, 0.1667, 0.3596], ["H", 0.8333, 0.5, 0.3596], ["H", 0.0, 0.8333, 0.3596], ["H", 1.0, 0.3333, 0.3596], ["Ga", 0.0018, 0.5026, 0.9984], ["Ga", 0.1651, 0.8333, 0.0015], ["Ga", 0.9977, 0.0026, 0.0007], ["Ga", 0.1679, 0.3362, 0.9998], ["Ga", 0.3342, 0.6705, 0.9999], ["Ga", 0.3287, 0.1643, 0.9993], ["Ga", 0.5007, 0.5009, 0.9979], ["Ga", 0.6612, 0.833, 0.9994], ["Ga", 0.498, 0.0009, 0.0011], ["Ga", 0.6664, 0.3357, 0.0003], ["Ga", 0.8321, 0.6688, 0.9998], ["Ga", 0.8315, 0.1659, 0.9991], ["N", 0.1669, 0.6667, 0.0147], ["N", 0.3314, 0.0014, 0.015], ["N", 0.1662, 0.1699, 0.0144], ["N", 0.3351, 0.5026, 0.0133], ["N", 0.4979, 0.8346, 0.0148], ["N", 0.4967, 0.3321, 0.0134], ["N", 0.6651, 0.668, 0.0138], ["N", 0.8288, 0.9989, 0.0144], ["N", 0.6665, 0.169, 0.0142], ["N", 0.8351, 0.502, 0.0139], ["N", 0.9979, 0.8354, 0.0144], ["N", 0.9995, 0.3342, 0.0131], ["Ga", 0.1668, 0.6663, 0.0583], ["Ga", 0.3332, 0.0006, 0.0585], ["Ga", 0.167, 0.1674, 0.0582], ["Ga", 0.3341, 0.5005, 0.0577], ["Ga", 0.4998, 0.8333, 0.0584], ["Ga", 0.4993, 0.3332, 0.0577], ["Ga", 0.6664, 0.6669, 0.0578], ["Ga", 0.8323, 0.9997, 0.0581], ["Ga", 0.667, 0.1672, 0.0581], ["Ga", 0.8341, 0.5004, 0.0579], ["Ga", 0.9993, 0.8335, 0.0583], ["Ga", 0.9998, 0.3335, 0.0576], ["N", 0.0, 0.5, 0.0727], ["N", 0.1667, 0.8333, 0.0727], ["N", 0.0, 0.0, 0.0727], ["N", 0.1667, 0.3333, 0.0727], ["N", 0.3333, 0.6667, 0.0727], ["N", 0.3333, 0.1667, 0.0727], ["N", 0.5, 0.5, 0.0727], ["N", 0.6667, 0.8333, 0.0727], ["N", 0.5, 0.0, 0.0727], ["N", 0.6667, 0.3333, 0.0727], ["N", 0.8333, 0.6667, 0.0727], ["N", 0.8333, 0.1667, 0.0727], ["Ga", 0.0, 0.5, 0.1167], ["Ga", 0.1667, 0.8333, 0.1167], ["Ga", 0.0, 0.0, 0.1167], ["Ga", 0.1667, 0.3333, 0.1167], ["Ga", 0.3333, 0.6667, 0.1167], ["Ga", 0.3333, 0.1667, 0.1167], ["Ga", 0.5, 0.5, 0.1167], ["Ga", 0.6667, 0.8333, 0.1167], ["Ga", 0.5, 0.0, 0.1167], ["Ga", 0.6667, 0.3333, 0.1167], ["Ga", 0.8333, 0.6667, 0.1167], ["Ga", 0.8333, 0.1667, 0.1167], ["N", 0.1667, 0.6667, 0.1311], ["N", 0.3333, 1.0, 0.1311], ["N", 0.1667, 0.1667, 0.1311], ["N", 0.3333, 0.5, 0.1311], ["N", 0.5, 0.8333, 0.1311], ["N", 0.5, 0.3333, 0.1311], ["N", 0.6667, 0.6667, 0.1311], ["N", 0.8333, 1.0, 0.1311], ["N", 0.6667, 0.1667, 0.1311], ["N", 0.8333, 0.5, 0.1311], ["N", 0.0, 0.8333, 0.1311], ["N", 1.0, 0.3333, 0.1311], ["Ga", 0.1667, 0.6667, 0.175], ["Ga", 0.3333, 1.0, 0.175], ["Ga", 0.1667, 0.1667, 0.175], ["Ga", 0.3333, 0.5, 0.175], ["Ga", 0.5, 0.8333, 0.175], ["Ga", 0.5, 0.3333, 0.175], ["Ga", 0.6667, 0.6667, 0.175], ["Ga", 0.8333, 1.0, 0.175], ["Ga", 0.6667, 0.1667, 0.175], ["Ga", 0.8333, 0.5, 0.175], ["Ga", 0.0, 0.8333, 0.175], ["Ga", 1.0, 0.3333, 0.175], ["N", 0.0, 0.5, 0.1894], ["N", 0.1667, 0.8333, 0.1894], ["N", 0.0, 0.0, 0.1894], ["N", 0.1667, 0.3333, 0.1894], ["N", 0.3333, 0.6667, 0.1894], ["N", 0.3333, 0.1667, 0.1894], ["N", 0.5, 0.5, 0.1894], ["N", 0.6667, 0.8333, 0.1894], ["N", 0.5, 0.0, 0.1894], ["N", 0.6667, 0.3333, 0.1894], ["N", 0.8333, 0.6667, 0.1894], ["N", 0.8333, 0.1667, 0.1894], ["Ga", 0.0, 0.5, 0.2334], ["Ga", 0.1667, 0.8333, 0.2334], ["Ga", 0.0, 0.0, 0.2334], ["Ga", 0.1667, 0.3333, 0.2334], ["Ga", 0.3333, 0.6667, 0.2334], ["Ga", 0.3333, 0.1667, 0.2334], ["Ga", 0.5, 0.5, 0.2334], ["Ga", 0.6667, 0.8333, 0.2334], ["Ga", 0.5, 0.0, 0.2334], ["Ga", 0.6667, 0.3333, 0.2334], ["Ga", 0.8333, 0.6667, 0.2334], ["Ga", 0.8333, 0.1667, 0.2334], ["N", 0.1667, 0.6667, 0.2478], ["N", 0.3333, 1.0, 0.2478], ["N", 0.1667, 0.1667, 0.2478], ["N", 0.3333, 0.5, 0.2478], ["N", 0.5, 0.8333, 0.2478], ["N", 0.5, 0.3333, 0.2478], ["N", 0.6667, 0.6667, 0.2478], ["N", 0.8333, 1.0, 0.2478], ["N", 0.6667, 0.1667, 0.2478], ["N", 0.8333, 0.5, 0.2478], ["N", 0.0, 0.8333, 0.2478], ["N", 1.0, 0.3333, 0.2478], ["H", 0.3333, 1.0, 0.2707], ["H", 0.1667, 0.1667, 0.2707], ["H", 0.3333, 0.5, 0.2707], ["H", 0.5, 0.8333, 0.2707], ["H", 0.6667, 0.6667, 0.2707], ["H", 0.6667, 0.1667, 0.2707], ["H", 0.8333, 0.5, 0.2707], ["H", 0.0, 0.8333, 0.2707], ["H", 1.0, 0.3333, 0.2707], ["O", 0.5001, 0.9916, 0.6704], ["Sn", 0.503, 0.1203, 0.7], ["O", 0.0044, 0.0772, 0.905], ["O", 0.2793, 0.2541, 0.8961], ["O", 0.5311, 0.619, 0.8451], ["O", 0.0724, 0.857, 0.8385], ["O", 0.185, 0.1934, 0.7824], ["O", 0.0188, 0.5, 0.6715], ["O", 0.0654, 0.7228, 0.7247], ["O", 0.8568, 0.1858, 0.6718], ["O", 0.7123, 0.4826, 0.8256], ["O", 0.5642, 0.4331, 0.8915], ["O", 0.4723, 0.1385, 0.9117], ["Sc", 0.0106, 0.6954, 0.9335], ["O", 0.1987, 0.3877, 0.8491], ["Sn", 0.5611, 0.2983, 0.8091], ["O", 0.949, 0.6095, 0.7869], ["O", 0.6594, 0.1006, 0.7227], ["Sc", 0.5097, 0.872, 0.7527], ["O", 0.4825, 0.7537, 0.7915], ["O", 0.1818, 0.3461, 0.9568], ["Sn", 0.6626, 0.4927, 0.9352], ["O", 0.3022, 0.3402, 0.723], ["O", 0.09, 0.108, 0.842], ["Sc", 0.3585, 0.5336, 0.7037], ["Sn", 0.7645, 0.1785, 0.7626], ["Sc", 0.7833, 0.0185, 0.6992], ["O", 0.2007, 0.0667, 0.7324], ["O", 0.81, 0.6321, 0.6712], ["O", 0.4874, 0.0041, 0.96], ["O", 0.5833, 0.1789, 0.843], ["Sc", 0.652, 0.1655, 0.9353], ["Sc", 0.376, 0.4566, 0.8728], ["O", 0.5716, 0.927, 0.8491], ["Sc", 0.7148, 0.1219, 0.8678], ["O", 0.8095, 0.1507, 0.958], ["O", 0.5076, 0.4074, 0.7801], ["Sn", 0.1982, 0.8895, 0.7501], ["O", 0.7348, 0.3076, 0.7894], ["Sc", 0.0042, 0.343, 0.6991], ["O", 0.908, 0.2991, 0.8504], ["Sn", 0.1622, 0.1738, 0.9352], ["O", 0.2496, 0.7483, 0.7676], ["Sc", 0.1274, 0.3139, 0.8058], ["O", 0.0477, 0.3544, 0.9053], ["O", 0.5171, 0.2791, 0.725], ["Sn", 0.359, 0.2524, 0.7554], ["Sc", 0.3231, 0.9692, 0.9349], ["O", 0.1606, 0.8292, 0.9605], ["Sn", 0.177, 0.1708, 0.6943], ["O", 0.0995, 0.8674, 0.9014], ["Sc", 0.5262, 0.5896, 0.7997], ["O", 0.496, 0.497, 0.6741], ["O", 0.6479, 0.8434, 0.9579], ["Sc", 0.9969, 0.9355, 0.8704], ["O", 0.1062, 0.6177, 0.9025], ["O", 0.3872, 0.1211, 0.7889], ["O", 0.6572, 0.01, 0.9099], ["O", 0.003, 0.1569, 0.7183], ["Sc", 0.8926, 0.4484, 0.8166], ["O", 0.0238, 0.9958, 0.6724], ["O", 0.3401, 0.6734, 0.9576], ["O", 0.3357, 0.1564, 0.6737], ["Sn", 0.6664, 0.8204, 0.8592], ["Sc", 0.7433, 0.5641, 0.8658], ["O", 0.3792, 0.9486, 0.7285], ["Sc", 0.9988, 0.0551, 0.7566], ["O", 0.0757, 0.9123, 0.7813], ["O", 0.9912, 0.0294, 0.9601], ["O", 0.135, 0.8115, 0.6699], ["O", 0.3345, 0.6561, 0.6719], ["Sc", 0.1988, 0.8038, 0.871], ["O", 0.1721, 0.3331, 0.6726], ["Sn", 0.4923, 0.7865, 0.924], ["O", 0.4137, 0.3008, 0.8391], ["Sc", 0.0352, 0.5487, 0.7532], ["O", 0.8162, 0.7653, 0.8521], ["O", 0.8323, 0.657, 0.9582], ["O", 0.0302, 0.5252, 0.9569], ["O", 0.903, 0.3547, 0.7375], ["Sn", 0.1846, 0.5148, 0.9322], ["Sc", 0.8132, 0.9967, 0.9343], ["Sn", 0.7112, 0.7443, 0.742], ["O", 0.7242, 0.9347, 0.7445], ["O", 0.286, 0.7699, 0.8329], ["Sc", 0.9664, 0.7967, 0.6929], ["O", 0.5136, 0.5007, 0.9567], ["Sc", 0.2047, 0.0518, 0.8183], ["O", 0.3223, 0.018, 0.8532], ["Sn", 0.6375, 0.4629, 0.6948], ["O", 0.0751, 0.4725, 0.7952], ["O", 0.8338, 0.0193, 0.8631], ["Sn", 0.4329, 0.2087, 0.8758], ["Sn", 0.9364, 0.44, 0.8871], ["O", 0.938, 0.5681, 0.8542], ["O", 0.6471, 0.3114, 0.6728], ["O", 0.9269, 0.1662, 0.7812], ["Sc", 0.4628, 0.9725, 0.8223], ["O", 0.5058, 0.6752, 0.7326], ["O", 0.5831, 0.0258, 0.7834], ["Sn", 0.2761, 0.6412, 0.8014], ["O", 0.7261, 0.5806, 0.7292], ["O", 0.1724, 0.5298, 0.7209], ["Sc", 0.9164, 0.7454, 0.8068], ["O", 0.3558, 0.578, 0.9047], ["O", 0.6475, 0.7683, 0.9022], ["Sc", 0.1771, 0.673, 0.6898], ["O", 0.2927, 0.1316, 0.9576], ["O", 0.8305, 0.5562, 0.9068], ["O", 0.3133, 0.4837, 0.7942], ["O", 0.7337, 0.7249, 0.7864], ["O", 0.6693, 0.339, 0.9582], ["O", 0.3565, 0.8433, 0.9059], ["Sc", 0.0372, 0.2229, 0.8703], ["O", 0.7037, 0.8587, 0.6735], ["O", 0.7528, 0.2803, 0.8979], ["O", 0.911, 0.8726, 0.7287]]}, "definitions": "The barrier for holes is the channel's valence edge less the insulator's, and that for electrons is the insulator's conduction edge less the channel's. By our own rule, the glass's valence edge passes over one filled level for every 20 anions, which in oxides usually puts it 0.2 to 0.7 eV under the highest, and with nitrogen can put it further. Its conduction edge passes over up to as many empty levels that are spread over fewer than ten atoms.", "run_times": ["r²SCAN and HSE06 on the channel's crystal (4 atoms): 11 s on 16 vCPUs (Intel Xeon).", "melt, quench and vibrations of the glass with PET-MAD, 6 runs (108 atoms): 2,103 to 2,204 s each on 4 vCPUs (AMD EPYC).", "r²SCAN relaxation of the glass in the DFT code, 6 runs (108 atoms): 97 to 537 s each on 16 vCPUs (AMD EPYC).", "levels of the glass in the DFT code, once with HSE06 and twice with dielectric-dependent PBE0, 6 runs (108 atoms): 332 to 601 s each on 16 vCPUs (AMD EPYC, Intel Xeon).", "melt and quench of the insulator on the channel with PET-MAD, 10 runs (285 atoms): 939 to 1,798 s each on 16 vCPUs (AMD EPYC, Intel Xeon).", "r²SCAN relaxation of the stack in the DFT code, 10 runs (375 atoms): 354 to 692 s each on 16 vCPUs (AMD EPYC, Intel Xeon)."]}